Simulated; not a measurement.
{"formula": "Ba3SrCa4", "space_group": "I4/mmm", "property": "plasma frequency and Fermi velocity", "method": {"name": "r²SCAN", "program": "The DFT code and BoltzTraP2 26.3.1", "known_error": "In our tests on 28 metals, its plasma frequencies missed the measured ones by 13% in the median and were mostly too high, most of all in the magnets Fe and FeSn, at 1.7 and 2.6 times the measured."}, "notes": ["BoltzTraP2 interpolated the bands from 840 irreducible k-points. The sums over the Fermi surface are at 300 K, without spin–orbit coupling. The plasma frequency is Drude's, unscreened. All electrons are taken to have one mean free path λ, which isn't calculated. Correlations that make electrons heavier are left out.", "These are the figures of the magnetic order that is given, and can change much with that order."], "caution": "The crystal's structure or ground state is in some doubt; see the notes after the results.", "structure": {"cell": {"a": 6.03, "c": 23.396}, "sites": [["Ba", "2a", 0, 0, 0], ["Ba", "4e", 0, 0, 0.2514], ["Sr", "2b", 0, 0, 0.5], ["Ca", "8g", 0, 0.5, 0.1226]], "relaxed_in": "r²SCAN", "starting_structure": "a calculated one from the Alexandria database"}, "values": {"plasma_frequency_eV": 2.07, "rms_fermi_velocity_1e5_m_per_s": 2.49, "resistivity_times_mean_free_path_1e-16_ohm_m2": 31.5, "lowest_plasma_frequency_eV": 1.75, "highest_plasma_frequency_eV": 2.21, "resistivity_times_mean_free_path_along_best_axis_1e-16_ohm_m2": 27.7, "resistivity_times_mean_free_path_along_worst_axis_1e-16_ohm_m2": 43.5}, "ground_state": {"method": "r²SCAN", "program": "dft", "energy_above_hull_meV_per_atom": 51, "magnetic_order": "ferrimagnetic", "kind_of_order_is_decided_in_this_method": false}, "notes_on_the_results": {"notes": ["The plasma frequency is 2.21 eV in the ab plane and 1.75 along c, with a root mean square of 2.07.", "The resistivity times λ is 27.7 × 10⁻¹⁶ Ω m² in the ab plane and 43.5 along c, with a harmonic mean of 31.5.", "The mean plasma frequency is 1.49 eV for the spin of the positive moments and 1.43 eV for the spin of the negative moments, which add in squares. In these sums the two spins have 0.78 and 0.62 states per eV and atom, with root-mean-square velocities of 2.41 and 2.60 × 10⁵ m/s. With one relaxation time, the current's spin polarisation is 4%, in favour of the spin of the positive moments.", "The remaining notes are on the crystal's structure and ground state.", "Started from a learned potential's guess instead, DFT relaxes the crystal into another form, with space group I4/mmm and 53.26 Å³ per atom, which is 9 meV per atom lower.", "Another structure of this formula, one from Alexandria in space group Pmn2_1, lies 51 meV per atom below the crystal.", "DFT often gives a metal weak moments that the real one lacks, so this one's may not be real."]}, "run_times": {"this_property": ["r²SCAN single point with band energies, 9 runs (8 atoms, 243 k-points, spin-polarised): from 22 s (bands at 60 k-points) to 2.5 min (bands at 320 k-points) on 16 vCPUs, summing to 7.5 min.", "BoltzTraP2, band interpolation and Boltzmann transport, 5 runs (8 atoms): from 3 s (16 bands, 30 irreducible k-points) to 10 s (17 bands, 840 irreducible k-points) on 4 vCPUs (AMD EPYC), summing to 26 s.", "Together these used 2.0 vCPU-hours."]}}